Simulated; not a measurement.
{"formula": "Y5PtAu2", "space_group": "Pbam", "property": "relaxed structure and formation energy", "method": {"name": "r²SCAN", "program": "our DFT code", "known_error": "On alloys and other crystals with few anions or none in our tests, it missed measured formation enthalpies by 0.05 eV per atom and volumes by 1.5% on average. Its competing phases and elements may have used any of our builds. Put on one zero, their energies agreed within 0.13 meV per atom in nine of ten, but about one magnetic run in fifty ended in another state."}, "notes": ["A learned potential took the relaxation's first steps, and DFT finished it. No distortion of lower symmetry was looked for, except any that an order of spins or orbitals brings, so the crystal may be unstable against one.", "The values with spin–orbit coupling rest on a further run, with no atom moved. All the others leave it out. In our tests on six compounds, our DFT code and VASP differed by 0.01 eV per atom on average in the coupling's effect on the formation energy.", "The hull is built from a list of measured and predicted phases of these elements, in the same method. Most of those were relaxed by a learned potential and then loosely by DFT, which in a few left the potential's cell as it was.", "In our tests the cohesive energies of 22 transition metals missed by 0.4 eV per atom on average, and a compound carries its elements' errors in proportion.", "The states at the Fermi level are averaged over about 0.1 eV.", "A label such as Y1 counts that element's sites, in the structure's order.", "The formation energy is relative to hcp Y (ferromagnetic in r²SCAN, unlike the real metal; the moments lower that metal by about 40 meV per Y atom), fcc Pt and fcc Au.", "Our list of phases has no other structure of this formula, so none was compared."], "values": {"formation_energy_eV_per_atom": -0.838, "energy_above_hull_meV_per_atom": 41, "cohesive_energy_eV_per_atom": 4.98, "band_gap_eV": 0.0, "states_at_fermi_level_per_eV_per_atom": 0.83, "unenhanced_sommerfeld_coefficient_mJ_per_K2_per_mol_of_atoms": 1.97, "density_g_per_cm3": 8.43, "volume_Å3_per_atom": 25.44, "magnetic_order": "none", "formation_energy_with_spin_orbit_eV_per_atom": -0.859, "band_gap_with_spin_orbit_eV": 0.0, "states_at_fermi_level_with_spin_orbit_per_eV_per_atom": 0.81, "dimensions_of_bonding": 3, "is_polar": false, "nearest_neighbours_Å": {"Y–Pt": 2.71, "Y–Au": 2.9}, "neighbours": {"Y1": "4 Au at 3.11 Å, 8 Y (2 at 3.48, 4 at 3.50 and 2 at 3.63 Å) and 2 Pt at 3.56 Å", "Y2": "1 Pt at 2.71 Å, 4 Au (2 at 3.16 and 2 at 3.28 Å) and 8 Y at 3.48 to 3.70 Å", "Y3": "3 Au (1 at 2.90, 1 at 3.05 and 1 at 3.49 Å), 2 Pt at 2.93 Å and 7 Y at 3.33 to 3.67 Å", "Pt": "8 Y (2 at 2.71, 4 at 2.93 and 2 at 3.56 Å)", "Au": "9 Y at 2.90 to 3.49 Å"}, "shortest_distances_of_other_pairs_Å": {"Au–Au": 3.93}, "lowest_mixture_of_other_formulas": [{"formula": "Y2Au", "space_group": "Pnma", "share_of_atoms": 0.375, "formation_energy_eV_per_atom": -0.709, "structure_is_from": "the Materials Project"}, {"formula": "Y2Pt", "space_group": "Pnma", "share_of_atoms": 0.375, "formation_energy_eV_per_atom": -0.998, "structure_is_from": "the Materials Project"}, {"formula": "YAu", "space_group": "Cmcm", "share_of_atoms": 0.25, "formation_energy_eV_per_atom": -0.957, "structure_is_from": "the Materials Project"}], "energy_above_that_mixture_meV_per_atom": 41}, "structure": {"cell": {"a": 7.128, "b": 11.852, "c": 4.817}, "sites": [["Y", "2a", 0, 0, 0], ["Y", "4g", 0.1566, 0.2913, 0], ["Y", "4h", 0.1781, 0.5909, 0.5], ["Pt", "2c", 0, 0.5, 0], ["Au", "4h", 0.0682, 0.8393, 0.5]], "relaxed_in": "r²SCAN", "before_relaxation": {"source": "a calculated one from the Alexandria database", "space_group": "Pbam", "cell": {"a": 7.097, "b": 11.975, "c": 4.838}, "sites": [["Y", "2a", 0, 0, 0], ["Y", "4g", 0.156, 0.2889, 0], ["Y", "4h", 0.1763, 0.5904, 0.5], ["Pt", "2c", 0, 0.5, 0], ["Au", "4h", 0.071, 0.8395, 0.5]]}}, "notes_on_the_results": {"notes": ["No lower state came from starting with parallel or opposed spins."]}, "run_times": {"relaxation_and_ground_state": ["The learned potential PET-MAD, first guess at the structure, which DFT may not use (16 atoms): 17 s on 4 vCPUs (AMD EPYC).", "Our DFT code, r²SCAN single point, 2 runs (16 atoms): 21 s (96 k-points, light settings) and 35 s (24 k-points, spin-polarised) on 4 vCPUs (Intel Xeon).", "Our DFT code, r²SCAN single point, 18 runs (16 atoms): from 15 s to 49 s (both of those: 96 k-points, spin-polarised, light settings) on 16 vCPUs (Intel Xeon), summing to 8.1 min.", "Our DFT code, r²SCAN relaxation (16 atoms, 96 k-points, 7 steps): 45 s on 16 vCPUs (Intel Xeon).", "Our DFT code, r²SCAN single point with band energies (16 atoms, 120 k-points, bands at 127 k-points): 44 s on 16 vCPUs (Intel Xeon).", "Our DFT code, r²SCAN single point with density of states (16 atoms, 72 k-points, 576-point k-mesh for the density of states): 54 s on 16 vCPUs (Intel Xeon).", "Our DFT code, r²SCAN+SOC single point with density of states (16 atoms, 72 k-points, 576-point k-mesh for the density of states): 2.0 min on 16 vCPUs (Intel Xeon).", "Together these used 3.4 vCPU-hours."]}}